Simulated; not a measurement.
{"formula": "ZrAtBr3", "space_group": "Cc", "property": "electric field gradients and quadrupole couplings", "method": {"name": "r²SCAN+rVV10", "program": "dft", "known_error": "In our tests on 74 crystals, 83 quadrupole couplings of various elements lay typically 10% from the measured ones, and within 25% four times in five, though small ones can be far off."}, "notes": ["The gradients are for atoms at rest. Vzz is the tensor's principal value of largest size. A coupling is the size of eQVzz/h, for the isotope's tabulated quadrupole moment Q (Stone, IAEA, INDC(NDS)-0833, 2021). A site's number counts its element's sites in the structure's order.", "Spin–orbit coupling is left out, which can move the gradients at and beside At. In our tests it moved some heavy elements' by next to nothing, and Bi's in Bi₂Se₃ by over half.", "We haven't compared a gradient at At with measurement, so the known error doesn't cover it.", "The remaining notes are on the crystal's structure and ground state.", "Nearly all the compounds of At from which the hull is built are copies of like elements' compounds, so a missing competing phase is likelier than usual.", "Spin–orbit coupling, left out unless a result names it, is strong in At. In our r²SCAN tests it raised four astatides' formation energies by 0.2 eV per At atom, lowered KAtF₄'s by as much, and narrowed the astatides' gaps by up to 0.9 eV.", "The gap of a halide in r²SCAN+rVV10 is typically 25 to 35% too narrow, by our tests.", "With spin–orbit coupling a gap in r²SCAN+rVV10 is usually too narrow, so it needn't be nearer the real one than the gap without."], "structure": {"cell": {"a": 7.9, "b": 16.814, "c": 6.569, "beta": 124.72}, "sites": [["Zr", "4a", 0, 0.0752, 0], ["At", "4a", 0.2254, 0.3173, 0.4871], ["Br", "4a", 0.2316, 0.0504, 0.4865], ["Br", "4a", 0.245, 0.1727, 0.0167], ["Br", "4a", 0.2705, 0.4488, 0.0146]], "relaxed_in": "r²SCAN+rVV10", "starting_structure": "a guess, made by putting other elements into another crystal's structure, with its cell estimated from like compounds, by learned potentials and a fit to DFT's volumes"}, "values": {"sites": {"Zr": {"Vzz_1e21_V_per_m2": -2.13, "asymmetry": 0.26, "isotope": "91Zr", "quadrupole_coupling_size_MHz": 9.05, "highest_NQR_line_MHz": 2.68}, "At": {"Vzz_1e21_V_per_m2": 34.8, "asymmetry": 0.7}, "Br1": {"Vzz_1e21_V_per_m2": -15.6, "asymmetry": 0.34, "Vzz_axis": "at 87° to its shortest bond (to Zr)", "isotope": "79Br", "quadrupole_coupling_size_MHz": 116, "highest_NQR_line_MHz": 59.2}, "Br2": {"Vzz_1e21_V_per_m2": 9.45, "asymmetry": 0.47, "Vzz_axis": "towards a neighbouring Zr", "isotope": "79Br", "quadrupole_coupling_size_MHz": 70.5, "highest_NQR_line_MHz": 36.6}, "Br3": {"Vzz_1e21_V_per_m2": -15.1, "asymmetry": 0.42, "Vzz_axis": "at 86° to its shortest bond (to Zr)", "isotope": "79Br", "quadrupole_coupling_size_MHz": 113, "highest_NQR_line_MHz": 58.0}}}, "ground_state": {"method": "r²SCAN+rVV10", "program": "dft", "energy_above_hull_meV_per_atom": 10, "magnetic_order": "none"}, "notes_on_the_results": {"notes": ["By Löwdin's projections, Br1's p orbital along the axis of Vzz holds 1.87 electrons, and the two across it 1.74 each on average; Br2's p orbital along the axis of Vzz holds 1.69 electrons, and the two across it 1.81 each on average; Br3's p orbital along the axis of Vzz holds 1.86 electrons, and the two across it 1.74 each on average. These counts move charge from anions to cations, so they compare only between sites with like neighbours, and to about 0.03 electron. In our tests an imbalance of under 0.2 electron followed the gradient poorly."]}, "run_times": {"this_property": ["r²SCAN+rVV10 single point with electric field gradients (10 atoms, 120 k-points): 15 s on 16 vCPUs (AMD EPYC).", "r²SCAN+rVV10 single point (10 atoms, 120 k-points): 45 s on 16 vCPUs (Intel Xeon).", "Together these used 16 vCPU-minutes."]}}